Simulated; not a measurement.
{"formula": "LaCe2Pd4Si4", "space_group": "Immm", "property": "magnetic ground state among collinear orders", "method": {"name": "r²SCAN", "program": "dft", "known_error": "On compounds of Ce, Yb and the actinides in our tests, it told rightly whether a magnet has a net moment or is an antiferromagnet in 29 of 41, and gave moments to 30 of 43 that have no magnetic order. Its competing phases and elements may have used any of our builds. Put on one zero, their energies agreed within 0.13 meV per atom in nine of ten, but about one magnetic run in fifty ended in another state."}, "notes": ["The moments are spins alone, and a site's is that within a sphere whose radius is about 0.4 of its atom's shortest bond.", "r²SCAN leaves the 4f electron of trivalent Ce at the Fermi level, which can make an insulator a metal. A partly filled 4f shell has several states in r²SCAN, and a calculation can end in one that is up to 0.1 eV per atom above the lowest.", "r²SCAN can give a metal moments that are too large, or that the real one lacks, and can choose the wrong order.", "The moment on Ce is the spin alone, without the orbital moment, which opposes the spin and is usually larger."], "caution": "Some of these results are doubtful; see the notes after them.", "structure": {"cell": {"a": 4.232, "b": 4.275, "c": 24.431}, "sites": [["La", "2a", 0, 0, 0], ["Ce", "4j", 0.5, 0, 0.353], ["Pd", "4i", 0, 0, 0.2485], ["Pd", "4j", 0.5, 0, 0.0994], ["Si", "4i", 0, 0, 0.4503], ["Si", "4j", 0.5, 0, 0.1984]], "relaxed_in": "r²SCAN", "starting_structure": "a calculated one from the Open Quantum Materials Database"}, "values": {"magnetic_order": "antiferromagnetic", "kind_of_order_is_decided_in_this_method": true, "net_moment_μB_per_formula_unit": 0.0, "site_moments_μB": {"Ce": [0.91, -0.91]}, "list_of_orders": [{"order": "the ground state's order (spins opposed in none of the Ce–Ce pairs at 4.23 Å, none at 4.28 Å, all at 5.86 Å and none at 7.18 Å)", "energy_meV_per_magnetic_atom": -5.3}, {"order": "spins opposed in all of the Ce–Ce pairs at 4.23 Å, all at 4.28 Å, half at 5.86 Å and all at 7.18 Å", "energy_meV_per_magnetic_atom": -4.0}, {"order": "spins opposed in none of the Ce–Ce pairs at 4.23 Å, none at 4.28 Å, all at 5.86 Å and all at 7.18 Å", "energy_meV_per_magnetic_atom": -3.7}, {"order": "spins opposed in all of the Ce–Ce pairs at 4.23 Å, all at 4.28 Å, half at 5.86 Å and none at 7.18 Å", "energy_meV_per_magnetic_atom": -3.5}, {"order": "parallel spins", "energy_meV_per_magnetic_atom": 0}]}, "ground_state": {"method": "r²SCAN", "program": "dft", "energy_above_hull_meV_per_atom": 0}, "notes_on_the_results": {"notes": ["By their coarse meshes of k-points, the list's energies can be several meV off.", "Spins are parallel out to 4.28 Å, and opposed in all of the Ce–Ce pairs at 5.86 Å and in none at 6.02 Å. The spins form (001) layers 5.0 to 7.2 Å apart, two up and two down.", "This is the lowest state found from 11 collinear starts. The list's distances and energies, per Ce, are from rougher runs with fewer k-points, on the structure relaxed from parallel spins. With the full k-points, and relaxed only where that promised a gain, this state lies 4.7 meV per Ce below parallel spins. Relaxing this order promised next to no gain, so its structure is the one to which the parallel start relaxed. The list leaves out further states, from −2.4 up."]}}